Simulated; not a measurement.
{"formula": "Hf5Co4In", "space_group": "P4/mmm", "property": "altermagnetism and spin splitting", "method": {"name": "r²SCAN", "program": "dft", "known_error": "Its classing of a given order agreed with a second analysis for all 137 antiferromagnets in our tests, so it is as sure as the calculated order and structure."}, "notes": ["The values leave out spin–orbit coupling.", "The remaining notes are on the crystal's structure and ground state.", "r²SCAN puts the magnetic metals Cr, Fe and Co too low in energy beside many of their compounds, so one that has been made can seem unstable, most of all where that element is among its competing phases.", "r²SCAN can give a metal moments that are too large, or that the real one lacks, and can choose the wrong order."], "caution": "The crystal's structure or ground state is in some doubt; see the notes after the results.", "structure": {"cell": {"a": 3.153, "c": 17.166}, "sites": [["Hf", "1a", 0, 0, 0], ["Hf", "2g", 0, 0, 0.1848], ["Hf", "2g", 0, 0, 0.3706], ["Co", "2h", 0.5, 0.5, 0.0928], ["Co", "2h", 0.5, 0.5, 0.2768], ["In", "1d", 0.5, 0.5, 0.5]], "relaxed_in": "r²SCAN", "starting_structure": "a calculated one from the Alexandria database"}, "values": {"is_altermagnet": false, "largest_spin_moment_within_a_sphere_μB": 1.48}, "ground_state": {"method": "r²SCAN", "program": "dft", "energy_above_hull_meV_per_atom": 29, "magnetic_order": "antiferromagnetic", "kind_of_order_is_decided_in_this_method": false}, "notes_on_the_results": {"notes": ["In the calculated order, spins are parallel out to 7.08 Å, and opposed in all of the Co2–Co2 pairs at 7.66 Å and in none of the Co1–Co2 pairs at 7.73 Å. An element's sites are numbered as they come in the structure. The real crystal's pattern can be another.", "It isn't an altermagnet, since a translation takes one spin's atoms to the other's, which makes the two spins' bands the same at every k-point. None of the orders that were searched is one.", "The remaining notes are on the crystal's structure and ground state.", "The magnetic order is undecided, since the lowest states are too close to rank with confidence."]}}